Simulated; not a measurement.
{"title": "Later ligand exchange, on Si(100)-(2×1), with one OH and one H on each dimer, and every OH on the same side of the row: first Zr(NMe₂)₄ binds at O–H and loses NMe₂ as HNMe₂; and in this step the grafted group loses NMe₂ as HNMe₂ to another O–H", "sort": "later ligand exchange", "process": "Steps of this sort occur in a precursor's half-cycle of atomic layer deposition. These molecules and this surface are one of many combinations that were calculated for comparison, and need not be a working process.", "equation": "O–H* + O–Zr(NMe₂)₃* → (O)₂Zr(NMe₂)₂* + HNMe₂", "notation": "A star marks what is bound to the surface. The atoms before a grafted atom count the surface's hydrogens that its ligands have taken, and it may be bonded to more. NMe₂ is dimethylamido.", "surface": "Si(100)-(2×1), with one OH and one H on each dimer, and every OH on the same side of the row, carrying the product of O–H* + Zr(NMe₂)₄ → O–Zr(NMe₂)₃* + HNMe₂. Its Zr atom is bonded to one O of the face's own", "molecules": ["Zr(NMe₂)₄, tetrakis(dimethylamido)zirconium (TDMAZ)", "HNMe₂, dimethylamine"], "series": [{"series": "on several surfaces: first Zr(NMe₂)₄ binds at X–H and loses NMe₂ as HNMe₂; and in this step the grafted group loses NMe₂ as HNMe₂ to another X–H", "what_changes": "the surface", "here": "Si(100)-(2×1), with one OH and one H on each dimer, and every OH on the same side of the row"}, {"series": "on Si(100)-(2×1), with one OH and one H on each dimer, and every OH on the same side of the row: first M(NMe₂)₄ binds at O–H and loses NMe₂ as HNMe₂; and in this step the grafted group loses NMe₂ as HNMe₂ to another O–H", "what_changes": "the central atom M", "here": "Zr"}, {"series": "on Si(100)-(2×1), with one OH and one H on each dimer, and every OH on the same side of the row: first ZrL₄ binds at O–H and loses L as HL; and in this step the grafted group loses L as HL to another O–H", "what_changes": "the ligand L", "here": "NMe₂"}, {"series": "on Si(100)-(2×1), with one OH and one H on each dimer, and every OH on the same side of the row: first a precursor of Zr binds at O–H and loses NMe₂ as HNMe₂; and in this step the grafted group loses NMe₂ as HNMe₂ to another O–H", "what_changes": "the rest of the precursor", "here": "Zr(NMe₂)₄"}, {"series": "on Si(100)-(2×1), with one OH and one H on each dimer, and every OH on the same side of the row: Zr(NMe₂)₄ loses one NMe₂ after another, the first as it arrives from the gas", "what_changes": "the number of ligands already lost", "here": 1}], "method": {"slab": "The slab was cut from the bulk crystal, with 7 atomic layers and an H-capped back. The lowest 2 layers and their H are held. The best arrangements from annealing with the learned potential PET-MAD-S were at most 0.01 eV lower in DFT. The cell has r²SCAN+rVV10's own lattice constants. For this record DFT relaxed all but the 32 held atoms of the slab's 111 (ZrSi₅₆C₆H₄₁N₃O₄), in a periodic cell of 10.87 by 10.87 Å at 90° (1.18 nm²) that is 27.5 Å high. Any DFT that went into making the slab beforehand, as for its lattice constants, was done in our DFT code, another plane-wave PAW code.", "dft": "Plane-wave PAW DFT in VASP 6.6.1, with a cutoff of 500 eV, a 2×2 mesh of k-points shifted from Γ by 0.5 and 0.5 of a step, Gaussian smearing of 0.01 eV and a dipole correction. Each gas is one molecule in a box, at the same cutoff. The PAW datasets are VASP's C_GW_new, H_GW, N_GW_new, O_GW_new, Si and Zr_sv_GW, whose projectors are applied in real space on slabs. Structures were converged on r²SCAN+rVV10's own forces, to 0.03 eV/Å unless a doubt says otherwise, by our optimiser, in which a learned potential only chooses the next point. Each energy is then a single point from a fresh start, with its total moment held at a whole number. Where a closed shell on a slab had orbitals that polarise easily, or a narrow gap, a start with opposed moments was tried too, and a triplet if that won, if the gap was narrow or, in r²SCAN+rVV10, if one atom had filled and empty levels close together. A molecule with a small gap was tried at other total moments. Other methods began from r²SCAN+rVV10's moments, and on a slab kept an open shell's total. The lowest state is given, and that search can miss a lower one. The values in HSE06-D3(BJ), rev-vdW-DF2 and RPBE are such single points on r²SCAN+rVV10's structures, and not those methods' own minima or saddles. RPBE has no dispersion term, so can put a state that dispersion binds, as it does a large adsorbed molecule, far too high. Short launches in RPBE start each run, seed its spins, and print the charges of r²SCAN+rVV10's orbitals, which they then hold still. Their energies and forces, of which VASP can warn, aren't used.", "search": "Paths were searched with the potential PET-MAD (PET-MAD-S 1.6, learned from r²SCAN without spin), with D3(BJ) added. From 6 choices of reacting atoms it relaxed 224 poses with the bonds half made, tried to climb from 32 of them to saddles, and drove the bonds from 20 other starts, and found 35 paths, repeats included. A second learned potential made 173 further searches for saddles. 2 of the lowest paths were then tried in DFT. The record gives one that runs downhill from the gas if there is one, and otherwise the lowest, preferring those without side reactions. A lower path, or another reaction altogether, may exist.", "zero_point_terms": "They are harmonic, from the vibrations of 16 atoms at and around the reacting bonds, with all the others held. Each is for r²SCAN+rVV10's own states, and needn't suit a method whose value is between others. DFT's are from central differences of 0.03 Å, which soften the turning of an X–H, so that a free H₂'s or HF's reads up to about 200i cm⁻¹. "}, "known_errors": ["This sort of step missed our check against measurements. Against 4 measured apparent activation energies, of silanes with silica's OH and of water with Al–CH₃, with zero-point terms added, r²SCAN+rVV10 was off by 0.27 eV on average (31% of their mean size), and too low in 2. On the same structures the error was 0.26 eV (30%) in HSE06-D3(BJ), 0.28 eV (33%) in rev-vdW-DF2, 0.48 eV (56%) in RPBE. Of 5 differences over 0.3 eV between those cases, r²SCAN+rVV10 had the right sign in 3, and was off by 0.45 eV (55%) on average. One reference was measured in supercritical CO₂, and one is our slope through two measured rates. No barrier of a metal precursor, or on a nitride, was checked. As a rough test of energies, one molecule's ligand exchanges in r²SCAN+rVV10 released this share of a whole cycle's measured heat, which includes the film's condensation: 72% for Al₂O₃. These checks, and any counts of repeated searches, are from calculations in our DFT code, another code. On our DFT code's structures for 81 cases, VASP's barriers and energies differed from that code's by a mean 0.016 eV in r²SCAN+rVV10 (1.4% of their mean size), by 0.009 eV or less in HSE06-D3(BJ) and RPBE (under 1%), and by 0.031 eV in rev-vdW-DF2 (3%). In the 38 quickest of 64 cases that were repeated whole, r²SCAN+rVV10's values differed by a median 0.013 eV (1%). But three of those searches ended with another path or site, and had values up to fourfold, or 1.5 eV, apart.", "In 97 random steps of this kind, searched with one potential, a second search with twice the tries found a path more than 0.1 eV lower, or one with no barrier, in 16, where barriers averaged 0.9 eV. Three slower ones hadn't ended, and neither search can find a mechanism that wasn't among its routes.", "In our DFT code, a finer k-mesh moved barriers and reaction energies by under 0.01 eV on average (under 1%), and by 0.17 eV at most.", "Energies are electronic ones, extrapolated to no smearing, with no zero-point, thermal or entropy terms and no spin–orbit coupling. They hold for this slab and coverage, and the slab's size wasn't varied for this case."], "doubts": ["Some of these results are doubtful; see the notes after them."], "reacting_bonds": {"site_and_mechanism": "at an OH bonded to one Si, with that group's own hydrogen", "bonds_to_form": ["H82–N86", "Zr84–O81"], "bonds_to_break": ["O81–H82"], "bonds_free_to_break_or_stay": ["Zr84–N86"]}, "outcome": "No saddle was found, and the barrier is unknown. The path that ran downhill began 0.28 eV above the surface before the step, and the way there wasn't calculated.", "values": [{"quantity": "barrier", "definition": "No saddle was found, in r²SCAN+rVV10. The other methods didn't test that.", "eV": null}, {"quantity": "reaction energy", "definition": "The energy of the products apart less that of the surface before the step. It's negative where the step releases energy. The surface after was relaxed from this path's end, and may not be in its lowest form.", "eV": {"r²SCAN+rVV10": -0.12, "HSE06-D3(BJ)": -0.11, "rev-vdW-DF2": -0.11, "RPBE": -0.71}, "agreement": "The slab's 3 methods with dispersion agree on the sign, and span 0.01 eV, or 8% of r²SCAN+rVV10's value. RPBE, without dispersion, has the same sign as r²SCAN+rVV10.", "zero_point_term_to_add_eV": {"r²SCAN+rVV10": 0.03}}, {"quantity": "reaction energy before anything leaves", "definition": "The energy of the path's end less that of the surface before the step.", "eV": {"r²SCAN+rVV10": -0.95, "HSE06-D3(BJ)": -0.86, "rev-vdW-DF2": -0.88, "RPBE": -0.65}, "agreement": "The slab's 3 methods with dispersion agree on the sign, and span 0.09 eV, or 9% of r²SCAN+rVV10's value. RPBE, without dispersion, has the same sign as r²SCAN+rVV10.", "zero_point_term_to_add_eV": {"r²SCAN+rVV10": 0.1}}, {"quantity": "desorption energy of what leaves", "definition": "The energy of the products apart less that of the path's end. It includes the surface's relaxation afterwards, and no barrier to it was searched for.", "eV": {"r²SCAN+rVV10": 0.84, "HSE06-D3(BJ)": 0.75, "rev-vdW-DF2": 0.77, "RPBE": -0.06}, "agreement": "The slab's 3 methods with dispersion agree on the sign, and span 0.09 eV, or 11% of r²SCAN+rVV10's value. RPBE, without dispersion, has the opposite sign to r²SCAN+rVV10.", "zero_point_term_to_add_eV": {"r²SCAN+rVV10": -0.07}}], "notes": ["A separate search over sites and conformers found no product of this equation alone that lies more than 0.05 eV below this path's.", "HSE06-D3(BJ)'s exact exchange is on VASP's coarser grid (PRECFOCK = Fast). "], "states": {"about": "All of these are r²SCAN+rVV10's, unless a key names another method. An atom's number is its place in the cell, and a bonded neighbour is any atom within about 1.3 times the sum of the covalent radii, which at a saddle can be a mere contact. Energies count from the surface before the step, with any arriving gas far away. A slab's gap and edges are those of the whole thin slab at its k-points, surface states and underside included, so they aren't the material's own. Those points omit Γ, so they can overstate even the slab's gap, and serve only to compare states. Where a molecule has no bound empty level, its LUMO is a state of its box. The dipole is the whole cell's, and is positive where its positive end is on top. Bader's charges are left out where their basins were doubtful, and on a slab with covalent bonds between like atoms, where their signs can mislead. Hirshfeld's are on another scale, and are usually several times smaller. ", "in_order": [{"state": "the surface before the step", "is": "a minimum", "energy_eV": 0.0, "lengths_Å": {"H82–N86": 4.85, "Zr84–O81": 4.15, "O81–H82": 0.99, "Zr84–N86": 2.04}, "bonded_neighbours_Å": {"O81": "H82 0.99, Si55 1.65", "H82": "O81 0.99", "Zr84": "O83 1.97, N95 2.03, N86 2.04, N104 2.10", "N86": "C87 1.45, C85 1.45, Zr84 2.04"}, "hirshfeld_charges_e": {"O81": -0.3, "H82": 0.1, "N86": -0.26}, "gap_eV": {"r²SCAN+rVV10": 1.53, "HSE06-D3(BJ)": 1.98}, "band_edges_from_the_vacuum_eV": {"r²SCAN+rVV10": {"highest_filled": -4.39, "lowest_empty": -2.86}, "HSE06-D3(BJ)": {"highest_filled": -4.7, "lowest_empty": -2.72}}, "dipole_e_Å": 0.57}, {"state": "the path's start", "is": "no minimum, but the point from which DFT's free relaxation began, as the potential's search placed it", "energy_eV": 0.28, "lengths_Å": {"H82–N86": 2.37, "Zr84–O81": 2.75, "O81–H82": 0.97, "Zr84–N86": 2.1}}, {"state": "the path's end", "is": "a minimum", "energy_eV": -0.95, "lengths_Å": {"H82–N86": 1.02, "Zr84–O81": 2.11, "O81–H82": 2.41, "Zr84–N86": 2.39}, "bonded_neighbours_Å": {"O81": "Si55 1.63, Zr84 2.11", "H82": "N86 1.02", "Zr84": "O83 1.99, O81 2.11, N104 2.05, N95 2.10, N86 2.39", "N86": "H82 1.02, C85 1.47, C87 1.47, Zr84 2.39"}, "hirshfeld_charges_e": {"O81": -0.42, "H82": 0.1, "N86": -0.13}, "gap_eV": {"r²SCAN+rVV10": 1.5, "HSE06-D3(BJ)": 1.95}, "dipole_e_Å": 0.58}, {"state": "the surface after the step", "is": "a minimum", "lengths_Å": {"Zr84–O81": 2.01}, "bonded_neighbours_Å": {"O81": "Si55 1.65, Zr84 2.01", "Zr84": "O83 1.99, O81 2.01, N104 2.03, N95 2.04"}, "hirshfeld_charges_e": {"O81": -0.42}, "gap_eV": {"r²SCAN+rVV10": 1.53, "HSE06-D3(BJ)": 1.97}, "band_edges_from_the_vacuum_eV": {"r²SCAN+rVV10": {"highest_filled": -4.5, "lowest_empty": -2.97}, "HSE06-D3(BJ)": {"highest_filled": -4.82, "lowest_empty": -2.85}}, "dipole_e_Å": 0.49}, {"state": "the leaving gas", "is": "a molecule of C₂H₇N", "lengths_Å": {"H82–N86": 1.01}, "bonded_neighbours_Å": {"H82": "N86 1.01", "N86": "H82 1.01, C87 1.45, C85 1.45"}, "hirshfeld_charges_e": {"H82": 0.1, "N86": -0.17}, "homo_lumo_gap_eV": {"r²SCAN+rVV10": 5.12, "HSE06-D3(BJ)": 5.59}}]}, "structures": {"about": "Positions in Å of the reacting groups and the atoms that hold them, with the vacuum along +z. The slab is periodic in its plane, so two bonded atoms may be printed a cell apart. The minima and saddles are r²SCAN+rVV10's.", "the path's start": "Si55 8.69 10.39 14.90; O81 8.35 10.95 16.48; H82 7.67 11.64 16.51; O83 10.73 13.25 16.48; Zr84 9.89 12.53 18.12; C85 7.54 14.38 18.69; N86 7.86 12.99 18.45; C87 6.77 12.13 18.87; H88 6.67 14.71 18.11; H89 7.31 14.57 19.75; H90 8.37 15.03 18.42; H91 6.52 12.28 19.93; H92 7.03 11.07 18.74; H93 5.86 12.32 18.29; N95 10.82 13.79 19.45; N104 10.51 10.66 18.78", "the path's end": "Si55 8.69 10.45 14.99; O81 8.43 11.08 16.47; H82 6.76 12.66 17.20; O83 10.71 13.22 16.46; Zr84 9.50 12.35 17.78; C85 6.80 14.19 18.56; N86 7.18 12.84 18.11; C87 6.69 11.81 19.04; H88 5.71 14.28 18.65; H89 7.26 14.39 19.52; H90 7.15 14.93 17.84; H91 7.18 11.94 20.01; H92 6.92 10.83 18.64; H93 5.60 11.89 19.18; N95 9.83 13.75 19.30; N104 10.32 10.77 18.80"}, "notes_on_the_results": {"doubts": ["The step draws O83 and O81, which are to hold Zr84, from 4.1 to 3.3 Å apart. Its energies include any strain of that, and may be far lower at a closer pair."]}, "run_times": ["search for the lowest product with the learned potential PET-MAD and D3(BJ), 2 runs (111 to 121 atoms): 467 to 1,371 s each on 16 vCPUs (AMD EPYC, Intel Xeon).", "first guesses at the step's saddles with the learned potential PET-MAD and D3(BJ), 2 runs (111 to 121 atoms): 591 to 703 s each on 16 vCPUs (AMD EPYC).", "relaxations with a learned potential, and not DFT, 2 runs (101 to 111 atoms): 10 to 43 s each on one shared H100.", "checks of the proposed structures with the learned potential PET-MAD and D3(BJ), 3 runs (111 to 121 atoms): 60 to 272 s each on 8 vCPUs (AMD EPYC, Intel Xeon).", "r²SCAN+rVV10 relaxation in VASP, with the learned potential PET-MAD choosing the steps, 11 runs (84 to 111 atoms): 309 to 1,408 s each on 32 vCPUs (AMD EPYC, Intel Xeon).", "r²SCAN+rVV10 single point in VASP, after a rough start in RPBE, 13 runs (84 to 111 atoms): 285 to 502 s each on 32 vCPUs (AMD EPYC, Intel Xeon).", "r²SCAN+rVV10 relaxation of a molecule in VASP, with the learned potential PET-MAD choosing the steps, 5 runs (10 to 37 atoms): 129 to 2,832 s each on 8 vCPUs (AMD EPYC, Intel Xeon).", "r²SCAN+rVV10 single point of a molecule in VASP, after a rough start in RPBE, 3 runs (10 to 37 atoms): 103 to 301 s each on 8 vCPUs (AMD EPYC, Intel Xeon).", "search for the step's paths with the learned potential PET-MAD and D3(BJ) (111 atoms): 4,209 s on 16 vCPUs (AMD EPYC).", "searches for saddles and their ends with a learned potential, and not DFT, 3 runs (111 atoms): 20 to 160 s each on one shared H100.", "turning groups about their bonds, with no energies: 4 s on 4 vCPUs (AMD EPYC).", "r²SCAN+rVV10 search for saddles and their ends in VASP, with the learned potential PET-MAD choosing the steps (111 atoms): 82,674 s on 32 vCPUs (Intel Xeon).", "rev-vdW-DF2 single point of a molecule in VASP, after a rough start in RPBE (10 atoms): 44 s on 8 vCPUs (AMD EPYC).", "RPBE single point of a molecule in VASP, after a rough start in RPBE (10 atoms): 24 s on 8 vCPUs (AMD EPYC).", "HSE06-D3(BJ) single point of a molecule in VASP, after a rough start in RPBE (10 atoms): 38 s on 8 vCPUs (AMD EPYC).", "rev-vdW-DF2 single point in VASP, after a rough start in RPBE, 3 runs (101 to 111 atoms): 267 to 429 s each on 16 vCPUs (AMD EPYC, Intel Xeon).", "RPBE single point in VASP, after a rough start in RPBE, 3 runs (101 to 111 atoms): 218 to 301 s each on 16 vCPUs (AMD EPYC, Intel Xeon).", "HSE06-D3(BJ) single point in VASP, after a rough start in RPBE, 3 runs (101 to 111 atoms): 927 to 1,236 s each on 32 vCPUs (AMD EPYC).", "r²SCAN+rVV10 force constants by finite differences in VASP, 3 runs (101 to 111 atoms): 4,522 to 12,749 s each on 32 vCPUs (AMD EPYC, Intel Xeon).", "r²SCAN+rVV10 force constants by finite differences in VASP (10 atoms): 1,430 s on 8 vCPUs (AMD EPYC)."]}